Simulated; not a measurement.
{"what": "The passage of one Pt atom through monolayer h-BN with a four-atom hole (one N and its three neighbours) whose 6 rim atoms are replaced by O.", "series": ["Metals through monolayer h-BN with a four-atom hole (one N and its three neighbours) whose 6 rim atoms are replaced by O (the metal changes)", "Pt through openings in monolayer h-BN (the opening changes)"], "method": "Plane-wave PAW DFT in our DFT code, with a smooth cutoff about 570 eV, Gaussian smearing of 0.01 eV, a dipole correction and a search for lower electronic states at each minimum and top. Structures, and every value that names no other method, are from r²SCAN+rVV10 on Γ alone, at its own lattice constant. The values of HSE06+rVV10, rev-vdW-DF2, RPBE are single points at those structures, and not their own minima or saddles. HSE06's rVV10 has our DFT code's own fitted damping. RPBE has no dispersion. The periodic cell is neutral, with one guest, and the sheet free-standing, with no substrate, metal film or field. Energies are static, with no zero-point or thermal terms, and with collinear spin and no spin–orbit coupling.", "search": "The learned potential PET-MAD-S 1.6 proposed the structures: it dropped the atom on up to ten spots of each face (or of one, where they're alike) and put it at 16 random places in the sheet, all within 3.1 Å of the defect's middle. The minima and tops given here were then relaxed in r²SCAN+rVV10, with every atom free and the cell fixed, the tops by a climbing elastic band. The atom was also dropped into the widest channel in r²SCAN+rVV10 itself. The path is the lowest over all those hops, which may be joined through copies by symmetry. Hops that looked far lower than the highest weren't climbed. No path was tried on which the atom stays behind in place of one of the sheet's, so a lower route may exist.", "lab_check": "The barriers are unchecked, as we found no measured one for a metal's passage through a known opening. Against related measurements, mostly on supported sheets or bulk crystals, r²SCAN+rVV10 missed two of our marks. Taking a top under the free atom's energy plus 0.3 eV as passable, it gave 4 of 5 reported outcomes (3 of them inferred with DFT's help), but not the only one that was blocked, Au at bilayer silica. For K on graphene it gave a binding 46% (0.46 eV) stronger, and a height just over 7% lower, than those on graphite, against marks of 25% and 7%. It met our marks on 6 bond lengths in graphene's holes (1.2% off on average; 4 are EXAFS fits of N-doped carbon powders) and on adatoms' sites and magnetism (5 of 6 right, but not Co's site).", "known_errors": "The search can miss a lower path or minimum. A second one, with other random starts and twice the effort, moved 5 of 58 random cases' barriers by over 0.1 eV: one down by 0.4 eV (53%), and four up by 8 to 14%. Another learned potential led DFT to a barrier over 0.1 eV lower in 2 of 27 (by 4 to 5%), and to such a deeper minimum in 1 of 28 (by 7% of its binding). Cells about twice as large moved 10 barriers by 0.05 eV on average (1.5% of their mean, but 45% of the smallest), and their binding energies by up to 7%, though the cases that depend most on the k-mesh weren't among them. In 4 cases VASP, on the same structures, differed by up to 0.02 eV in the barrier (at most 8%) and up to 0.13 eV in the binding energy (29% of that one).", "definitions": "A minimum counts if the guest has pulled none of the sheet's atoms from its place and lies within 3.9 Å of the defect's axis, or else only where no other was found. A landing is the lowest such one that an atom dropped from that side relaxed into, which can lie within the sheet, or at which the proposed paths stopped at over 0.5 Å from the middle on that side, if the way from there has the same top. A barrier is the path's top over that landing, so it leaves out the energy to get away again afterwards. The binding energy is the free atom's and the empty sheet's, less that of the deepest minimum that counts, which needn't lie on the path. A height is over the sheet's middle plane, as that lies about the atom. The solid metal is fcc Pt.", "empty_sheet": {"cell": "B33O6N29", "unstrained_lattice_constant_A": 2.499, "faces_are_alike": true, "widest_straight_channel_radius_to_the_nuclei_A": 2.56, "buckling_A": 0.01, "cell_moment_muB": {"r²SCAN+rVV10": 0.0, "HSE06+rVV10": 0.0, "rev-vdW-DF2": 0.0, "RPBE": 0.0}, "highest_filled_and_lowest_empty_level_from_the_upper_vacuum_eV": {"r²SCAN+rVV10": [-6.24, -0.85], "HSE06+rVV10": [-6.8, -1.04]}, "about": "This is the lowest form that was found from starts near the plain cut. One whose atoms have hopped to other sites could be lower.", "largest_move_as_the_opening_relaxed_A": 0.1}, "free_atom_moment_muB": {"r²SCAN+rVV10": 2.0, "HSE06+rVV10": 2.0, "rev-vdW-DF2": 2.0, "RPBE": 2.0}, "energies": {"barrier_from_above_eV": {"r²SCAN+rVV10": 0.66, "HSE06+rVV10": 0.72, "rev-vdW-DF2": 0.79, "RPBE": 1.17}, "binding_energy_eV": {"r²SCAN+rVV10": 1.04, "HSE06+rVV10": 0.85, "rev-vdW-DF2": 1.1, "RPBE": 0.41}, "top_over_the_free_atom_eV": {"r²SCAN+rVV10": -0.38, "HSE06+rVV10": -0.14, "rev-vdW-DF2": -0.31, "RPBE": 0.76}, "deepest_minimum_over_the_solid_metal_eV": {"r²SCAN+rVV10": 5.07}, "top_over_the_solid_metal_eV": {"r²SCAN+rVV10": 5.73}, "deepest_minimum_over_an_adatom_on_the_perfect_sheet_eV": {"r²SCAN+rVV10": 0.67, "HSE06+rVV10": 0.7, "rev-vdW-DF2": 0.69, "RPBE": 0.62}, "top_over_an_adatom_on_the_perfect_sheet_eV": {"r²SCAN+rVV10": 1.33, "HSE06+rVV10": 1.42, "rev-vdW-DF2": 1.47, "RPBE": 1.79}}, "agreement": {"barrier_from_above": "The 4 functionals span 0.51 eV (77% of r²SCAN+rVV10's value), and agree on the sign.", "binding_energy": "The 4 functionals span 0.69 eV (66% of r²SCAN+rVV10's value), and agree on the sign.", "top_over_the_free_atom": "The 4 functionals span 1.14 eV (300% of r²SCAN+rVV10's value), and differ in sign."}, "rates": {"about": "log₁₀ of the passages a second of an atom at the upper landing, by Arrhenius's law with an assumed, and not calculated, attempt frequency of 10¹³ per second. It leaves out getting away on the far side, and the atom's leaving by easier ways.", "at_100_C": {"r²SCAN+rVV10": 4.1, "HSE06+rVV10": 3.3, "rev-vdW-DF2": 2.3, "RPBE": -2.8, "spread_in_decades": 6.9}, "at_400_C": {"r²SCAN+rVV10": 8.1, "HSE06+rVV10": 7.6, "rev-vdW-DF2": 7.1, "RPBE": 4.2, "spread_in_decades": 3.8}}, "landing_from_above": {"height_A": 1.91, "nearest_neighbours_A": {"O": [1.99], "B": [2.34, 2.34]}, "guest_hirshfeld_moment_muB": 0.0, "guest_bader_charge_e": 0.0, "largest_move_of_a_sheet_atom_A": 0.15, "cell_moment_muB": {"r²SCAN+rVV10": 0.0, "HSE06+rVV10": 0.0, "rev-vdW-DF2": 0.0, "RPBE": 0.0}, "highest_filled_and_lowest_empty_level_from_the_upper_vacuum_eV": {"r²SCAN+rVV10": [-5.14, -3.53], "HSE06+rVV10": [-5.67, -3.03]}}, "top_of_the_path": {"height_A": 0.0, "nearest_neighbours_A": {"O": [2.57, 2.58, 2.58, 2.58, 2.58, 2.58], "B": [2.95, 2.95, 2.95]}, "guest_hirshfeld_moment_muB": 0.0, "guest_bader_charge_e": -0.01, "largest_move_of_a_sheet_atom_A": 0.03, "cell_moment_muB": {"r²SCAN+rVV10": 0.0, "HSE06+rVV10": 0.0, "rev-vdW-DF2": 0.0, "RPBE": 0.0}, "highest_filled_and_lowest_empty_level_from_the_upper_vacuum_eV": {"r²SCAN+rVV10": [-2.65, -1.12], "HSE06+rVV10": [-3.17, -1.18]}, "energy_of_bending_the_sheet_alone_eV": 0.03}, "path": {"about": "From above to below, in r²SCAN+rVV10. Energies count from the landing from above, and the images' include the smearing's entropy.", "steps": [{"minimum_eV": 0.0, "height_A": 1.91, "nearest_neighbours_A": {"O": [1.99], "B": [2.34, 2.34]}}, {"hop": "climbed", "top_eV": 0.66, "images_height_A": [1.91, 1.81, 1.23, 0.0, -1.23, -1.81, -1.81, -1.75, -1.91], "images_eV": [0.0, 0.26, 0.51, 0.66, 0.51, 0.26, 0.05, 0.22, 0.0], "images_cell_moment_muB": [0.0, 0.0, 0.0, 0.0, 0.0, 0.0, 0.0, 0.0, 0.0], "its_dips_relaxed": [{"minimum_eV": 0.0, "height_A": -1.9, "nearest_neighbours_A": {"O": [1.99], "B": [2.34, 2.34]}}]}, {"minimum_eV": 0.0, "height_A": -1.91, "nearest_neighbours_A": {"O": [1.99], "B": [2.34, 2.34]}}], "crosses_this_far_from_the_axis_A": 0.0}, "structures": {"about": "Cartesian positions in Å, from r²SCAN+rVV10, of the guest and of 24 of the sheet's atoms about its way.", "cell": [[14.996, 0.0, 0.0], [-7.498, 12.987, 0.0], [0.0, 0.0, 14.0]], "empty": ["B -2.44 2.88 0.00", "O -1.20 2.26 0.00", "N -2.49 4.33 0.00", "B 1.28 -3.55 0.00", "O 1.35 -2.17 0.00", "O 2.56 -0.09 0.00", "B 0.00 2.93 0.00", "O 1.20 2.26 0.00", "N 0.00 4.36 0.00", "B 2.53 -1.46 0.00", "N 3.78 -2.18 0.00", "B 3.71 0.67 0.00", "N 4.99 -0.01 0.00", "B 2.44 2.88 0.00", "N 3.68 2.13 0.00", "N 2.49 4.33 0.00", "N -3.78 -2.18 0.00", "B -3.71 0.67 0.00", "O -2.56 -0.09 0.00", "N -3.68 2.13 0.00", "B -1.28 -3.55 0.00", "N 0.00 -4.25 0.00", "B -2.53 -1.46 0.00", "O -1.35 -2.17 0.00"], "landing_from_above": ["Pt 1.19 2.09 1.95", "B -2.46 2.89 0.00", "O -1.23 2.25 0.00", "N -2.50 4.33 0.02", "B 1.28 -3.54 -0.01", "O 1.36 -2.16 -0.01", "O 2.57 -0.09 -0.02", "B -0.04 2.93 0.14", "O 1.19 2.21 -0.04", "N 0.00 4.36 0.06", "B 2.54 -1.46 -0.02", "N 3.78 -2.18 -0.02", "B 3.73 0.67 -0.01", "N 5.00 -0.01 -0.03", "B 2.47 2.88 0.15", "N 3.71 2.12 0.01", "N 2.49 4.33 0.06", "N -3.78 -2.18 -0.01", "B -3.72 0.67 -0.02", "O -2.56 -0.09 -0.02", "N -3.70 2.13 -0.01", "B -1.28 -3.55 -0.01", "N 0.00 -4.25 0.00", "B -2.53 -1.46 -0.01", "O -1.35 -2.17 -0.01"], "top_of_the_path": ["Pt 0.00 0.00 0.00", "B -2.45 2.89 0.00", "O -1.20 2.29 0.00", "N -2.49 4.34 0.00", "B 1.28 -3.57 0.00", "O 1.37 -2.19 0.00", "O 2.57 -0.10 0.00", "B 0.00 2.95 0.00", "O 1.20 2.28 0.00", "N 0.00 4.38 0.00", "B 2.55 -1.48 0.00", "N 3.79 -2.19 0.00", "B 3.72 0.67 0.00", "N 5.00 -0.01 0.00", "B 2.44 2.89 0.00", "N 3.69 2.13 0.00", "N 2.49 4.34 0.00", "N -3.79 -2.19 0.00", "B -3.72 0.67 0.00", "O -2.57 -0.10 0.00", "N -3.69 2.13 0.00", "B -1.28 -3.57 0.00", "N 0.00 -4.26 0.00", "B -2.55 -1.48 0.00", "O -1.37 -2.18 0.00"]}, "run_times": ["relaxation with r²SCAN+rVV10 in our DFT code (2 atoms): 4 s on 8 vCPUs (AMD EPYC).", "starting structures, relaxed by the learned potential PET-MAD-S 1.6 (68 atoms): 58 s on 4 vCPUs (AMD EPYC).", "r²SCAN+rVV10 relaxations in our DFT code, with searches for lower electronic states, 11 runs (68 to 69 atoms): 30 to 369 s each on 16 vCPUs (AMD EPYC, Intel Xeon).", "a search for resting places and paths, by the learned potential PET-MAD-S 1.6 (69 atoms): 123 s on 8 vCPUs (AMD EPYC).", "r²SCAN+rVV10 climbing elastic band in our DFT code, with a search for lower electronic states at its top, 2 runs (69 atoms): 521 to 2,759 s each on 16 vCPUs (AMD EPYC).", "single points in our DFT code, with searches for lower electronic states, by r²SCAN+rVV10, rev-vdW-DF2, RPBE, 4 runs (1 to 69 atoms): 94 to 855 s each on 16 vCPUs (AMD EPYC, Intel Xeon).", "HSE06+rVV10 single point in our DFT code, started from r²SCAN+rVV10's, with searches for lower electronic states, 2 runs (69 atoms): 1,548 to 1,684 s each on 16 vCPUs (Intel Xeon).", "single points in our DFT code, with searches for lower electronic states, by r²SCAN+rVV10 (68 atoms): 98 s on 16 vCPUs (Intel Xeon).", "HSE06+rVV10 single point in our DFT code, started from r²SCAN+rVV10's, with searches for lower electronic states, 2 runs (1 to 68 atoms): 17 to 45 s each on one H200.", "r²SCAN+rVV10 relaxation of the solid metal in our DFT code (1 atoms): 10 s on 8 vCPUs (AMD EPYC)."]}